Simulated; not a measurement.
{"formula": "CuCr4RhSe8", "space_group": "F-43m", "property": "magnetic moments under pressure", "method": {"name": "r²SCAN, from cells of slightly less and more volume with the shape and atoms relaxed, at 0 K", "program": "dft", "known_error": "In our tests of r²SCAN on three strongly magnetic metals, the net moment's fall with pressure was within 12% of the measured one in two of them, but three times too small in YFe₂, and in 29 crystals whose d ln m/d ln V was 1 or more, another meta-GGA found no magnetic order in half, and typically differed by a factor of two in the rest."}, "notes": ["The remaining notes are on the crystal's structure and ground state.", "Without a U, r²SCAN can turn an insulating sulfide or selenide with moments into a metal, as r²SCAN did GaV₄S₈ in our tests, though most such metals had no gap in HSE06 either.", "r²SCAN can give a metal moments that are too large, or that the real one lacks, and can choose the wrong order."], "caution": "Some of these results are doubtful; see the notes after them.", "values": {"log_moment_slope_with_log_volume": null, "hydrostatic_bulk_modulus_GPa": null}, "structure": {"cell": {"a": 10.424}, "sites": [["Cu", "4a", 0, 0, 0], ["Cr", "16e", 0.6277, 0.6277, 0.6277], ["Rh", "4c", 0.25, 0.25, 0.25], ["Se", "16e", 0.3834, 0.3834, 0.3834], ["Se", "16e", 0.8678, 0.8678, 0.8678]], "relaxed_in": "r²SCAN", "starting_structure": "a calculated one from the Open Quantum Materials Database"}, "ground_state": {"method": "r²SCAN", "program": "dft", "energy_above_hull_meV_per_atom": 68, "magnetic_order": "ferromagnetic", "kind_of_order_is_decided_in_this_method": false}, "notes_on_the_results": {"notes": ["The moments end in another state, even with no strain, so the numbers that follow may be far off, and don't count as results. With 2% less and more volume (steps of 0.02 in ln V), and the shape and atoms relaxed, in the same magnetic order, the pressure changes by +1.81 and −1.38 GPa, which is a bulk modulus of 79.9 GPa. The integral of the spin density's size, which is 1.05 μB per atom, changes by +3.12% when squeezed and by +4.73% when stretched. Those make no single slope, as where the spin state changes. The squeezed side alone gives a d ln m/d ln V of −1.56 and the stretched side 2.36, and neither counts as a result.", "Its elastic constants didn't settle whether the structure is mechanically stable, and these results are for it with its symmetry kept.", "The remaining notes are on the crystal's structure and ground state.", "The magnetic order is undecided, since the lowest states are too close to rank with confidence."]}, "run_times": {"this_property": ["r²SCAN relaxation in a fixed cell, 3 runs (14 atoms, 7×7×7 k-mesh, spin-polarised): from 28 s (2 steps) to 45 s (3 steps) on 16 vCPUs (AMD EPYC), summing to 1.9 min."]}}